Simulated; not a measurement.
{"series": "Ions by the loss of OMe from M(vinyl)(OMe)3, in the gas", "what_changes": "the central atom, M", "about": "These values are gathered from the members' own records, and the series may have further members that aren't given here. A pair of members is compared in the methods that have both. The methods disagree on it if two put it in opposite orders, each by more than any stated margin, and it's otherwise too close to tell if one is within that margin. Signs are counted likewise. A percentage is null where the mean size is within the margin. Agreement between methods doesn't show that they're right.", "quantities": [{"quantity": "the threshold at 0 K of dissociative attachment, with the electron on what is lost, in eV", "methods_and_checks": ["A threshold is the least energy that an electron has to bring for the parts at rest, with no barrier or resonance calculated, and a negative one means that the step gives out energy. Single points in PySCF, in a triple-zeta basis with diffuse functions (quadruple zeta for CCSD(T)), on ωB97X-D3(BJ) structures, with a shared spin–orbit shift and, unless the value is vertical, zero-point energy. A member may never have been made. Each ion has the lowest form that any start reached. Other isomers weren't searched for, and may lie lower. Thresholds of attachment aren't checked against measurements."], "members": [{"member": "e⁻ + Ti(vinyl)(OMe)3 → Ti(vinyl)(OMe)2 + OCH3⁻", "ωB97M-V": 2.64, "PBE0-D3(BJ)": 2.73, "r²SCAN-D4": 2.95, "B2GP-PLYP-D3(BJ)": 2.93}, {"member": "e⁻ + Zr(vinyl)(OMe)3 → Zr(vinyl)(OMe)2 + OCH3⁻", "note": "Zr(vinyl)(OMe)2 has 1 further Zr–C contact at a bonding distance (2.56 Å) and 1 further Zr–H contact at a bonding distance (2.29 Å).", "ωB97M-V": 3.43, "PBE0-D3(BJ)": 3.35, "r²SCAN-D4": 3.28, "B2GP-PLYP-D3(BJ)": 3.53}, {"member": "e⁻ + Hf(vinyl)(OMe)3 → Hf(vinyl)(OMe)2 + OCH3⁻", "note": "Hf(vinyl)(OMe)2 has 1 further Hf–C contact at a bonding distance (2.62 Å).", "ωB97M-V": 3.8, "PBE0-D3(BJ)": 3.68, "r²SCAN-D4": 3.64, "B2GP-PLYP-D3(BJ)": 3.87}], "agreement": {"margin": 0.05, "all methods": {"on_each_member's_sign": {"agree": 3, "disagree": 0}, "on_each_pair's_order": {"agree": 3, "disagree": 0}}, "PBE0-D3(BJ) against ωB97M-V": {"on_each_member's_sign": {"agree": 3, "disagree": 0}, "on_each_pair's_order": {"agree": 3, "disagree": 0}, "mean_difference": -0.0367, "mean_absolute_difference_as_percent_of_the_mean_size": 2.9, "mean_absolute_difference_in_changes_between_members_as_percent_of_their_mean_size": 18.1}, "r²SCAN-D4 against ωB97M-V": {"on_each_member's_sign": {"agree": 3, "disagree": 0}, "on_each_pair's_order": {"agree": 3, "disagree": 0}, "mean_difference": 0.0, "mean_absolute_difference_as_percent_of_the_mean_size": 6.3, "mean_absolute_difference_in_changes_between_members_as_percent_of_their_mean_size": 40.5}, "B2GP-PLYP-D3(BJ) against ωB97M-V": {"on_each_member's_sign": {"agree": 3, "disagree": 0}, "on_each_pair's_order": {"agree": 3, "disagree": 0}, "mean_difference": 0.153, "mean_absolute_difference_as_percent_of_the_mean_size": 4.7, "mean_absolute_difference_in_changes_between_members_as_percent_of_their_mean_size": 19.0}}}, {"quantity": "the threshold at 0 K of dissociative ionisation, in eV", "methods_and_checks": ["A threshold is the least energy that an electron has to bring for the parts at rest, with no barrier or resonance calculated, and a negative one means that the step gives out energy. Single points in PySCF, in a triple-zeta basis with diffuse functions (quadruple zeta for CCSD(T)), on ωB97X-D3(BJ) structures, with a shared spin–orbit shift and, unless the value is vertical, zero-point energy. A member may never have been made. Each ion has the lowest form that any start reached. Other isomers weren't searched for, and may lie lower. The check that follows covers only the members that are marked as within it. On 16 measured thresholds of dissociative ionisation (of halomethanes, three hydrides and three carbonyls), ωB97M-V is off by a mean of 0.25 eV (2.1%), which passes the limit of 3% that was set beforehand, as do its trends."], "members": [{"member": "e⁻ + Ti(vinyl)(OMe)3 → Ti(vinyl)(OMe)2⁺ (rearranged) + OCH3 + 2 e⁻", "note": "Ti(vinyl)(OMe)2⁺ has 1 new Ti–C contact at a bonding distance (2.33 Å) and 1 new Ti–H contact at a bonding distance (2.09 Å). So this value isn't comparable with an intact ion's.", "ωB97M-V": 10.56, "PBE0-D3(BJ)": 10.45, "r²SCAN-D4": 10.43, "B2GP-PLYP-D3(BJ)": 10.6}, {"member": "e⁻ + Zr(vinyl)(OMe)3 → Zr(vinyl)(OMe)2⁺ + OCH3 + 2 e⁻", "ωB97M-V": 10.62, "PBE0-D3(BJ)": 10.46, "r²SCAN-D4": 10.41, "B2GP-PLYP-D3(BJ)": 10.7}, {"member": "e⁻ + Hf(vinyl)(OMe)3 → Hf(vinyl)(OMe)2⁺ + OCH3 + 2 e⁻", "ωB97M-V": 10.97, "PBE0-D3(BJ)": 10.8, "r²SCAN-D4": 10.78, "B2GP-PLYP-D3(BJ)": 11.05}], "agreement": {"margin": 0.05, "all methods": {"on_each_member's_sign": {"agree": 3, "disagree": 0}, "on_each_pair's_order": {"agree": 2, "disagree": 0, "too_close_to_tell": 1}}, "PBE0-D3(BJ) against ωB97M-V": {"on_each_member's_sign": {"agree": 3, "disagree": 0}, "on_each_pair's_order": {"agree": 2, "disagree": 0, "too_close_to_tell": 1}, "mean_difference": -0.147, "mean_absolute_difference_as_percent_of_the_mean_size": 1.4, "mean_absolute_difference_in_changes_between_members_as_percent_of_their_mean_size": 14.6}, "r²SCAN-D4 against ωB97M-V": {"on_each_member's_sign": {"agree": 3, "disagree": 0}, "on_each_pair's_order": {"agree": 2, "disagree": 0, "too_close_to_tell": 1}, "mean_difference": -0.177, "mean_absolute_difference_as_percent_of_the_mean_size": 1.6, "mean_absolute_difference_in_changes_between_members_as_percent_of_their_mean_size": 19.5}, "B2GP-PLYP-D3(BJ) against ωB97M-V": {"on_each_member's_sign": {"agree": 3, "disagree": 0}, "on_each_pair's_order": {"agree": 3, "disagree": 0}, "mean_difference": 0.0667, "mean_absolute_difference_as_percent_of_the_mean_size": 0.6, "mean_absolute_difference_in_changes_between_members_as_percent_of_their_mean_size": 9.8}}}, {"quantity": "the threshold at 0 K of dissociative attachment, with the electron on what remains, in eV", "methods_and_checks": ["A threshold is the least energy that an electron has to bring for the parts at rest, with no barrier or resonance calculated, and a negative one means that the step gives out energy. Single points in PySCF, in a triple-zeta basis with diffuse functions (quadruple zeta for CCSD(T)), on ωB97X-D3(BJ) structures, with a shared spin–orbit shift and, unless the value is vertical, zero-point energy. A member may never have been made. Each ion has the lowest form that any start reached. Other isomers weren't searched for, and may lie lower. Thresholds of attachment aren't checked against measurements."], "members": [{"member": "e⁻ + Ti(vinyl)(OMe)3 → Ti(vinyl)(OMe)2⁻ + OCH3", "note": "The singlet of Ti(vinyl)(OMe)2⁻ lies too close to its triplet to be sure of its spin.", "ωB97M-V": 3.72, "PBE0-D3(BJ)": 3.69, "r²SCAN-D4": 3.93, "B2GP-PLYP-D3(BJ)": 4.19}, {"member": "e⁻ + Zr(vinyl)(OMe)3 → Zr(vinyl)(OMe)2⁻ (rearranged) + OCH3", "note": "Zr(vinyl)(OMe)2⁻ has 1 stretched or broken Zr–H bond (3.15 Å). So this value isn't comparable with an intact ion's. The methods disagree on the form of Zr(vinyl)(OMe)2⁻: another is lower in r²SCAN-D4, by up to 0.10 eV. The methods disagree on the spin of Zr(vinyl)(OMe)2⁻: the triplet is lower in r²SCAN-D4, by up to 0.05 eV. The relaxed Zr(vinyl)(OMe)2⁻ is taken as the singlet in every method.", "ωB97M-V": 4.72, "PBE0-D3(BJ)": 4.62, "r²SCAN-D4": 4.62, "B2GP-PLYP-D3(BJ)": 4.79}, {"member": "e⁻ + Hf(vinyl)(OMe)3 → Hf(vinyl)(OMe)2⁻ + OCH3", "ωB97M-V": 5.0, "PBE0-D3(BJ)": 4.86, "r²SCAN-D4": 4.9, "B2GP-PLYP-D3(BJ)": 5.05}], "agreement": {"margin": 0.05, "all methods": {"on_each_member's_sign": {"agree": 3, "disagree": 0}, "on_each_pair's_order": {"agree": 3, "disagree": 0}}, "PBE0-D3(BJ) against ωB97M-V": {"on_each_member's_sign": {"agree": 3, "disagree": 0}, "on_each_pair's_order": {"agree": 3, "disagree": 0}, "mean_difference": -0.09, "mean_absolute_difference_as_percent_of_the_mean_size": 2.0, "mean_absolute_difference_in_changes_between_members_as_percent_of_their_mean_size": 8.6}, "r²SCAN-D4 against ωB97M-V": {"on_each_member's_sign": {"agree": 3, "disagree": 0}, "on_each_pair's_order": {"agree": 3, "disagree": 0}, "mean_difference": 0.00333, "mean_absolute_difference_as_percent_of_the_mean_size": 3.1, "mean_absolute_difference_in_changes_between_members_as_percent_of_their_mean_size": 24.2}, "B2GP-PLYP-D3(BJ) against ωB97M-V": {"on_each_member's_sign": {"agree": 3, "disagree": 0}, "on_each_pair's_order": {"agree": 3, "disagree": 0}, "mean_difference": 0.197, "mean_absolute_difference_as_percent_of_the_mean_size": 4.4, "mean_absolute_difference_in_changes_between_members_as_percent_of_their_mean_size": 32.8}}}]}